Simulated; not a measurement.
{"property": "hyperfine couplings of a paramagnetic defect, as ESR and ENDOR would see them", "host": "α-quartz SiO₂", "formula": "SiO2", "defect": "Re on a site of Si", "symbol": "Re_Si", "charge": 1, "spin_S": "1", "method": "Every coupling is calculated by DFT, and not measured, in the plane-wave PAW program VASP 6.6.1 (a patched build), with the tensors as in Szász, Hornos, Marsman and Gali (Phys. Rev. B 88, 075202). Each is under its method's name: the screened hybrid HSE06; DD-PBE0, an unscreened hybrid with a share of 1/ε∞ = 0.417 of exact exchange (with ε∞ from r²SCAN in our DFT code); the meta-GGA r²SCAN; or the GGA PBEsol. With less exact exchange a trapped carrier tends to spread further. The cell has 144 sites, on r²SCAN's lattice from our DFT code, with the Γ point alone, a cutoff of 400 eV and the PAW files O, Re_pv and Si_GW. The starting structure and the spin came from an earlier search over sites, shapes and spins, in r²SCAN and HSE06 in our DFT code. HSE06 relaxed it at that spin, aiming at forces under 0.05 eV/Å. Each method was then made self-consistent at that one structure and spin, from HSE06's orbitals. The contact term includes VASP's perturbative term for the core's polarisation at O and Re, which VASP finds with a GGA's potential in every method. It leaves out the frozen core's polarisation at Si. No quadrupole coupling is given for Re, as the field gradient there depends too much on the PAW file or on spin–orbit coupling. No zero-field splitting is given, since this method can't give one for spins on heavier atoms or on separate anions. The calculation is scalar-relativistic, with no spin–orbit coupling, and so has no g shift and no orbital term. It has no vibrations either. Nuclear spins, moments and abundances are from EasySpin's table, after Stone (IAEA INDC(NDS)-0658 and 0650).", "lab_check": "For transition-metal guests' own nuclei, the method missed its check against 28 measured couplings: HSE06's median error in a coupling's size was 39%, with 8 within 30%. DD-PBE0's was 39%, r²SCAN's 51% and PBEsol's 48%. Even the 16 d³ and d⁵ ions of V to Fe, which have little orbital moment, were all too small in size in HSE06, by 30 to 57%. The 5 d⁷ and d⁸ ions of Co, Ni and Cu, whose orbital term is left out, were all too large, by 15 to 216%. For nuclei other than transition-metal guests' own, the method passed its check against 73 measured couplings of 45 centres: HSE06's median error in a coupling's size was 7%, with 65 within 30%. DD-PBE0's was 7%, r²SCAN's 10% and PBEsol's 19%. HSE06's median error in 16 measured quadrupole couplings' sizes was 8%, and 58 of 71 centres had the point group of their source's model. Signs weren't checked, and many of the measured values were read from abstracts or from others' tables. Another 8 measured centres have no finished calculation.", "known_error": "In tests in HSE06 on a few centres, the largest coupling of the atom with the most spin changed by up to 7% in a cell twice as large (5 centres, in SiC, AlN, Si₃N₄ and HfO₂), by up to 3% with a higher cutoff and finer grids (9 centres), and by under 1% when relaxed further (10). In the first two of those tests, weaker couplings changed by up to 11% and 6%. All of those were at the Γ point. For five more centres in smaller cells of InGaZnO₄, In₂O₃ and ZnO, three of them at a mean-value point, the higher cutoff and finer grids changed none by over 4%. In narrower gaps the spin reaches further, and the errors are larger: for Se⁺ in Si, in PBEsol, 512 sites on a mesh changed the nearest Si's coupling by about 20%, and a weaker one by over a factor of two. Each PAW file was tested on a few small radicals or free ions, against all-electron X2C in PySCF in the same functional, with the coupling's operator by our own code. Each isotope below has VASP's error in a for the worst test with s-like spin, and for the worst with pure p or d spin, whose a comes from polarisation alone, where there was such a test. Those errors are percentages of the all-electron HSE06 value, and a positive one lies on the side away from zero. With p or d spin, much of r²SCAN's and PBEsol's difference from HSE06 in a is this error in the core's treatment, so b and the atoms' spins compare the functionals more fairly. The field gradients weren't tested in that way. Quadrupole couplings of B, Zn, Ga, Ge and In may be somewhat off. Searching 47 defects again, with three times the random moves, found a state that was over 0.1 eV lower at 5 of their 154 stable charges (3%), all in oxides.", "definitions": "Couplings are for H = S·A·I, with the state's whole spin S, and include the sign of the isotope's magnetic moment. The isotropic part a is the contact term. The axial part b is half of the dipolar principal value of largest size, so an axial tensor has a + 2b along its axis and a − b across it. At g = 2, 28.0 MHz splits a line by 1 mT. Vzz is the electric field gradient's principal value of largest size, and η is |Vxx − Vyy|/|Vzz|. In the methods other than HSE06, b and Vzz are from the principal values whose axes lie nearest to HSE06's. An atom's spin is the net spin, in electrons, of all the space that is nearer to it than to any other atom, so a vacancy's is shared among its neighbours. The parts by angular momentum are those within its PAW sphere, which misses much of a diffuse orbital and can take in some of a neighbour's. Places are in Å from the defect's middle. They and the axes are in the Cartesian frame of the primitive cell below. A small v is a vacancy.", "notes": ["Another state, with S = 0, was relaxed too, and in HSE06 lies 0.17 eV above this one.", "Spin lies in the d shell of Re. Except in high-spin d⁵ and octahedral d³, the missing orbital term can change its couplings by up to a factor of three, or even their sign.", "No a is given for Re. ", "Re's b may be too large, through its PAW file."], "structure_in_HSE06": {"in_words": "One Re lies on a 4-fold site of Si, with 4 O at 1.82 to 1.83 Å.", "atoms_as_element_x_y_z_spin": ["Re 0.00 0.00 0.00 1.36", "O 0.03 -1.24 -1.33 0.13", "O -1.08 -0.58 1.35 0.13", "O -0.44 1.62 -0.73 0.16", "O 1.63 0.45 0.71 0.16"]}, "spin_on_all_atoms_by_element": {"HSE06": {"O": 0.61, "Re": 1.36, "Si": 0.03}, "DD-PBE0": {"O": 0.57, "Re": 1.4, "Si": 0.03}, "r²SCAN": {"O": 0.64, "Re": 1.33, "Si": 0.04}, "PBEsol": {"O": 0.68, "Re": 1.28, "Si": 0.04}}, "isotopes": {"¹⁸⁷Re": {"I": "5/2", "γ/2π_MHz/T": 9.817, "Q_barn": 2.07, "natural_abundance_percent": 62.6, "tests_on_radicals": {"with pure d spin": {"all_electron_a_in_HSE06_MHz": -1908, "VASP's_error_percent": {"HSE06": -3, "r²SCAN": 2, "PBEsol": 18}}}}, "¹⁷O": {"I": "5/2", "γ/2π_MHz/T": -5.774, "Q_barn": -0.0256, "natural_abundance_percent": 0.038, "tests_on_radicals": {"with s-like spin": {"all_electron_a_in_HSE06_MHz": -275, "VASP's_error_percent": {"HSE06": 3, "r²SCAN": 15, "PBEsol": 6}}, "with pure p spin": {"all_electron_a_in_HSE06_MHz": -58.8, "VASP's_error_percent": {"HSE06": 5, "r²SCAN": 69, "PBEsol": 19}}, "VASP's_error_in_b_in_HSE06_percent": 2}}, "²⁹Si": {"I": "1/2", "γ/2π_MHz/T": -8.465, "natural_abundance_percent": 4.6832, "tests_on_radicals": {"with s-like spin": {"all_electron_a_in_HSE06_MHz": -416, "VASP's_error_percent": {"HSE06": 1, "r²SCAN": -5, "PBEsol": 2}}, "with pure p spin": {"all_electron_a_in_HSE06_MHz": -145, "VASP's_error_percent": {"HSE06": 3, "r²SCAN": -15, "PBEsol": 8}}, "VASP's_error_in_b_in_HSE06_percent": -1}}}, "about_the_shells": "No symmetry was imposed on the runs. The approximate point group has those of the crystal's operations that keep the nearby atoms within 0.07 Å (0.2 Å in a flexible network, if its bonds match), and the main spins and their couplings within 15%, in HSE06 or on a mesh if one was run. Spins and tensors are averaged over it, since the supercell and its k-point often have less symmetry than the defect. Where they split like nuclei by more than that, the group found is too low. A shell is the nuclei of one element that lie about as far from the defect's middle and whose principal values match within about 5% of the largest, by symmetry or by chance. Its values are their mean, and its place, neighbours and axis are those of one of them. Only the defect's own atoms, those with the most spin and the most strongly coupled are given, and none that lies nearly as close to the defect's image in the next cell. The values are for one frozen structure, whose spin can be gathered on fewer atoms than ESR finds. A real centre that hops or tunnels between like distortions shows their average, and one on another of the host's sites may differ.", "approximate_point_group": "C2", "shells": [{"nucleus": "¹⁸⁷Re", "count": 1, "role": "the defect's own and the one with the most spin in HSE06", "place_Å": "0.00 0.00 0.00", "neighbours": "4 O at 1.82 to 1.83 Å", "spin_on_each_atom": {"HSE06": 1.361, "DD-PBE0": 1.404, "r²SCAN": 1.327, "PBEsol": 1.276}, "spin_in_its_sphere_in_HSE06": {"s": 0.013, "p": -0.003, "d": 1.407}, "axial_b_MHz": {"HSE06": -33.9, "DD-PBE0": -35.2, "r²SCAN": -31.5, "PBEsol": -31.8}}, {"nucleus": "¹⁷O", "count": 2, "place_Å": "-0.44 1.62 -0.73", "from_the_nearest_atom_with_the_most_spin_Å": 1.83, "neighbours": "1 Si at 1.66 Å and 1 Re at 1.83 Å", "spin_on_each_atom": {"HSE06": 0.163, "DD-PBE0": 0.154, "r²SCAN": 0.17, "PBEsol": 0.181}, "spin_in_its_sphere_in_HSE06": {"s": 0.002, "p": 0.107}, "isotropic_a_MHz": {"HSE06": -6.22, "DD-PBE0": -7.96, "r²SCAN": -12.6, "PBEsol": -3.31}, "core's_part_of_a_in_HSE06_MHz": 9.92, "axial_b_MHz": {"HSE06": 7.39, "DD-PBE0": 7.45, "r²SCAN": 7.21, "PBEsol": 7.11}, "principal_values_in_HSE06_MHz": [-16.7, -10.6, 8.57], "axis_of_b_in_HSE06": "-0.41 0.76 -0.50", "quadrupole_coupling_eQVzz/h_MHz": {"HSE06": -5.49, "DD-PBE0": -5.67, "r²SCAN": -5.3, "PBEsol": -5.06}, "η_in_HSE06": 0.17}, {"nucleus": "²⁹Si", "count": 2, "place_Å": "-1.53 2.09 -1.89", "from_the_nearest_atom_with_the_most_spin_Å": 3.21, "neighbours": "4 O at 1.60 to 1.66 Å", "spin_on_each_atom": {"HSE06": 0.009, "DD-PBE0": 0.007, "r²SCAN": 0.009, "PBEsol": 0.011}, "spin_in_its_sphere_in_HSE06": {"s": 0.002, "p": 0.004, "d": 0.003}, "isotropic_a_MHz": {"HSE06": -10.8, "DD-PBE0": -9.35, "r²SCAN": -11.9, "PBEsol": -13.9}, "axial_b_MHz": {"HSE06": -1.24, "DD-PBE0": -1.19, "r²SCAN": -1.26, "PBEsol": -1.33}, "principal_values_in_HSE06_MHz": [-13.3, -9.77, -9.4], "axis_of_b_in_HSE06": "0.47 -0.60 0.65"}, {"nucleus": "¹⁷O", "count": 2, "place_Å": "0.03 -1.24 -1.33", "from_the_nearest_atom_with_the_most_spin_Å": 1.82, "neighbours": "1 Si at 1.66 Å and 1 Re at 1.82 Å", "spin_on_each_atom": {"HSE06": 0.131, "DD-PBE0": 0.125, "r²SCAN": 0.137, "PBEsol": 0.142}, "spin_in_its_sphere_in_HSE06": {"s": 0.001, "p": 0.08}, "isotropic_a_MHz": {"HSE06": -4.51, "DD-PBE0": -5.99, "r²SCAN": -9.9, "PBEsol": -1.81}, "core's_part_of_a_in_HSE06_MHz": 7.43, "axial_b_MHz": {"HSE06": 5.66, "DD-PBE0": 5.82, "r²SCAN": 5.5, "PBEsol": 5.2}, "principal_values_in_HSE06_MHz": [-12.6, -7.7, 6.8], "axis_of_b_in_HSE06": "-0.11 0.75 0.65", "quadrupole_coupling_eQVzz/h_MHz": {"HSE06": -4.92, "DD-PBE0": -5.11, "r²SCAN": -4.71, "PBEsol": -4.47}, "η_in_HSE06": 0.35}, {"nucleus": "²⁹Si", "count": 2, "place_Å": "1.07 -2.40 -1.90", "from_the_nearest_atom_with_the_most_spin_Å": 3.24, "neighbours": "4 O at 1.59 to 1.66 Å", "spin_on_each_atom": {"HSE06": 0.008, "DD-PBE0": 0.007, "r²SCAN": 0.008, "PBEsol": 0.01}, "spin_in_its_sphere_in_HSE06": {"s": 0.002, "p": 0.003, "d": 0.003}, "isotropic_a_MHz": {"HSE06": -7.92, "DD-PBE0": -6.86, "r²SCAN": -8.78, "PBEsol": -10.0}, "axial_b_MHz": {"HSE06": -1.03, "DD-PBE0": -0.99, "r²SCAN": -1.05, "PBEsol": -1.07}, "principal_values_in_HSE06_MHz": [-9.97, -7.08, -6.7], "axis_of_b_in_HSE06": "-0.40 0.69 0.60"}, {"nucleus": "¹⁷O", "count": 2, "place_Å": "-0.66 2.67 -3.10", "from_the_nearest_atom_with_the_most_spin_Å": 4.14, "neighbours": "2 Si at 1.60 to 1.62 Å", "spin_on_each_atom": {"HSE06": 0.002, "DD-PBE0": 0.001, "r²SCAN": 0.002, "PBEsol": 0.003}, "spin_in_its_sphere_in_HSE06": {"p": 0.001}, "isotropic_a_MHz": {"HSE06": -0.74, "DD-PBE0": -0.61, "r²SCAN": -0.95, "PBEsol": -1.03}, "core's_part_of_a_in_HSE06_MHz": 0.08, "axial_b_MHz": {"HSE06": -0.27, "DD-PBE0": -0.25, "r²SCAN": -0.3, "PBEsol": -0.32}, "principal_values_in_HSE06_MHz": [-1.29, -0.52, -0.42], "axis_of_b_in_HSE06": "0.30 -0.62 0.73", "quadrupole_coupling_eQVzz/h_MHz": {"HSE06": -5.21, "DD-PBE0": -5.31, "r²SCAN": -4.96, "PBEsol": -4.93}, "η_in_HSE06": 0.23}, {"nucleus": "¹⁷O", "count": 2, "place_Å": "1.98 -1.71 -3.01", "from_the_nearest_atom_with_the_most_spin_Å": 3.99, "neighbours": "2 Si at 1.60 to 1.62 Å", "spin_on_each_atom": {"HSE06": 0.002, "DD-PBE0": 0.002, "r²SCAN": 0.003, "PBEsol": 0.003}, "spin_in_its_sphere_in_HSE06": {"p": 0.002}, "isotropic_a_MHz": {"HSE06": -0.39, "DD-PBE0": -0.37, "r²SCAN": -0.51, "PBEsol": -0.42}, "core's_part_of_a_in_HSE06_MHz": 0.17, "axial_b_MHz": {"HSE06": -0.34, "DD-PBE0": -0.32, "r²SCAN": -0.36, "PBEsol": -0.39}, "principal_values_in_HSE06_MHz": [-1.08, -0.08, -0.02], "axis_of_b_in_HSE06": "0.67 -0.42 -0.62", "quadrupole_coupling_eQVzz/h_MHz": {"HSE06": -5.42, "DD-PBE0": -5.51, "r²SCAN": -5.17, "PBEsol": -5.13}, "η_in_HSE06": 0.25}, {"nucleus": "¹⁷O", "count": 2, "place_Å": "-3.46 0.22 0.64", "from_the_nearest_atom_with_the_most_spin_Å": 3.52, "neighbours": "2 Si at 1.60 to 1.62 Å", "spin_on_each_atom": {"HSE06": 0.002, "DD-PBE0": 0.001, "r²SCAN": 0.002, "PBEsol": 0.003}, "spin_in_its_sphere_in_HSE06": {"p": 0.001}, "isotropic_a_MHz": {"HSE06": -0.4, "DD-PBE0": -0.22, "r²SCAN": -0.45, "PBEsol": -0.7}, "core's_part_of_a_in_HSE06_MHz": 0.09, "axial_b_MHz": {"HSE06": -0.28, "DD-PBE0": -0.27, "r²SCAN": -0.29, "PBEsol": -0.31}, "principal_values_in_HSE06_MHz": [-0.96, -0.15, -0.09], "axis_of_b_in_HSE06": "0.93 -0.37 -0.04", "quadrupole_coupling_eQVzz/h_MHz": {"HSE06": -5.25, "DD-PBE0": -5.34, "r²SCAN": -5.0, "PBEsol": -4.99}, "η_in_HSE06": 0.3}], "agreement_between_methods": {"about": "Each is against HSE06. The overlap is 1 − Σ|s − s′|/Σ(|s| + |s′|) over all atoms, and is 1 where their spins are the same. The counts and the mean are over the shells above that have a principal value of 5 MHz or more in HSE06, and the mean is of the changes' sizes, in the principal value whose axis lies nearest to that of HSE06's largest.", "DD-PBE0": {"overlap_of_the_atoms'_spins": 0.98, "shells_with_the_same_sign_of_a": "4 of 4", "same_strongest_shell": true, "mean_change_in_the_largest_principal_value_percent": 12}, "r²SCAN": {"overlap_of_the_atoms'_spins": 0.98, "shells_with_the_same_sign_of_a": "4 of 4", "same_strongest_shell": true, "mean_change_in_the_largest_principal_value_percent": 24}, "PBEsol": {"overlap_of_the_atoms'_spins": 0.96, "shells_with_the_same_sign_of_a": "4 of 4", "same_strongest_shell": false, "mean_change_in_the_largest_principal_value_percent": 23}}, "host_crystal": {"space_group": "P3_221", "primitive_cell_Å": ["4.9192 0.0000 0.0000", "-2.4596 4.2602 0.0000", "0.0000 0.0000 5.4160"], "supercell_matrix": [[-2, 1, 0], [-2, -3, 0], [2, 1, 2]], "nearest_image_Å": 13}, "run_times": ["a rough start in PBEsol or PBEsol+U, an HSE06 relaxation, and the couplings in HSE06 and then in the three other methods, in VASP (144 atoms): 4,129 s on 16 vCPUs (Intel Xeon).", "a rough start in PBEsol or PBEsol+U and an HSE06 relaxation of the other state, in VASP (144 atoms): 4,117 s on 16 vCPUs (AMD EPYC)."]}